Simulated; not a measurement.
{"formula": "PdF4", "space_group": "Fdd2", "property": "elastic stiffness", "method": {"name": "r²SCAN, from the stresses under strains of about 1% with the atoms relaxed, at 0 K", "program": "dft", "known_error": "In our tests of r²SCAN on semiconductors and insulators without moments, the bulk modulus was typically 6% from the measured one (167 crystals), and the shear modulus 4%, mostly too high (57)."}, "notes": ["The constants are the independent ones, in Voigt's notation, with x along a and y in the plane of a and b.", "The first three moduli are a polycrystal's, as Hill's means of Reuss's and Voigt's bounds, and they give the sound speeds and the Debye temperature. The hydrostatic bulk modulus is a single crystal's, in the limit of zero pressure. The minimum conductivity is Cahill's estimate of what vibrations alone would carry in the same solid fully disordered, at high temperature, and isn't the crystal's.", "An elastically stable crystal can still have unstable vibrations.", "The remaining notes are on the crystal's structure and ground state.", "In our tests on compounds of Rh, Ir, Pd, Pt or Au with oxygen or a halogen, the gap in r²SCAN was typically 30 to 50% narrower than HSE06's, which may itself be too wide."], "caution": "Some of these results are doubtful; see the notes after them.", "values": {"bulk_modulus_GPa": 39.7, "shear_modulus_GPa": 21.3, "young_modulus_GPa": 54.1, "poisson_ratio": 0.27, "elastically_stable": true, "elastic_constants_GPa": {"C11": 74.4, "C12": 51.3, "C13": 22.4, "C22": 96.0, "C23": 32.5, "C33": 35.9, "C44": 23.6, "C55": 19.0, "C66": 41.7}, "density_g_per_cm3": 4.84, "hydrostatic_bulk_modulus_GPa": 33.0, "bulk_modulus_bounds_GPa": [33.0, 46.5], "shear_modulus_bounds_GPa": [19.0, 23.5], "universal_anisotropy_index": 1.6, "bulk_over_shear_modulus": 1.87, "young_moduli_along_x_y_z_GPa": [46.0, 50.7, 24.4], "linear_compressibilities_along_x_y_z_per_TPa": [7.22, -1.94, 25.1], "longitudinal_sound_speed_km_per_s": 3.75, "transverse_sound_speed_km_per_s": 2.09, "mean_sound_speed_km_per_s": 2.33, "debye_temperature_K": 299, "minimum_lattice_thermal_conductivity_W_per_m_K": 0.82}, "structure": {"cell": {"a": 9.159, "b": 9.426, "c": 5.794}, "sites": [["Pd", "8a", 0, 0, 0], ["F", "16b", 0.1132, 0.0894, 0.7807], ["F", "16b", 0.1144, 0.0915, 0.2589]], "relaxed_in": "r²SCAN", "starting_structure": "a measured one from the Crystallography Open Database"}, "ground_state": {"method": "r²SCAN", "program": "dft", "energy_above_hull_meV_per_atom": 0, "magnetic_order": "none"}, "notes_on_the_results": {"notes": ["The crystal is so anisotropic that its polycrystal's bulk modulus, and what follows from that, is only a rough guide."]}, "run_times": {"this_property": ["r²SCAN relaxation in a fixed cell for the elastic constants, 6 runs (10 atoms, 189 k-points): from 24 s to 53 s (both of those: 7 steps) on 16 vCPUs, summing to 3.8 min.", "r²SCAN relaxation in a fixed cell for the elastic constants (10 atoms, 189 k-points, 1 step): 11 s on 4 vCPUs (AMD EPYC).", "Together these used 61 vCPU-minutes."]}}